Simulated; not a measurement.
{"series": "On CdF₂(111), one Cd atom takes one acac after another", "what_changes": "their number", "about": "These values are gathered from the members' own records, and the series may have further members that aren't given here. A pair of members is compared in the methods that have both. The methods disagree on it if two put it in opposite orders, each by more than any stated margin, and it's otherwise too close to tell if one is within that margin. Signs are counted likewise. A percentage is null where the mean size is within the margin. Agreement between methods doesn't show that they're right.", "quantities": [{"quantity": "the energy to take up the last ligand from its acid, in eV", "methods_and_checks": ["A model of a step in thermal atomic layer etching. Materials and reagents are varied systematically, so this pair needn't be a known or workable etch. Each value is the energy of its equation's right side less the left, so a large positive one is a very unfavourable step. What isn't in square brackets is a gas. Each gas is the one written molecule, though some would condense or form dimers, as those of Al and Ga do strongly. Plane-wave PAW DFT, with no zero-point terms. Learned potentials proposed the structures, r²SCAN+rVV10 converged them, and any other method is a single point on those. RPBE has no dispersion term, so can put a state that dispersion binds, as it does a large adsorbed molecule, far too high. This sort missed our check against the temperatures at which chlorosilanes and TiCl₄ begin to etch fluoride powders, which tests only an order. Over 17 cases, the energy of an atom's whole removal from one flat face in r²SCAN+rVV10 put 28 of 38 like pairs (74%) in the measured order, where the mark was 75% and chance gives 50%. Those cases rest on seven slabs, and no other ligand or sort of surface was tested. With two or more ligands on the atom, one search alone can miss a far lower form. "], "members": [{"member": "1", "note": "[surface] + Hacac → [Cd with 1 acac] + HF. acac is acetylacetonate.", "r²SCAN+rVV10": -0.04, "HSE06-D3(BJ)": -0.09, "rev-vdW-DF2": 0.18, "RPBE": 1.2, "ωB97M-V": -0.07}, {"member": "2", "note": "[Cd with 1 acac] + Hacac → [Cd with 2 acac] + HF. acac is acetylacetonate.", "r²SCAN+rVV10": 0.1, "HSE06-D3(BJ)": 0.06, "rev-vdW-DF2": 0.21, "RPBE": 1.02, "ωB97M-V": 0.04}], "agreement": {"margin": 0.03, "all methods but RPBE": {"on_each_member's_sign": {"agree": 1, "disagree": 1}, "on_each_pair's_order": {"agree": 0, "disagree": 0, "too_close_to_tell": 1}}, "all methods": {"on_each_member's_sign": {"agree": 1, "disagree": 1}, "on_each_pair's_order": {"agree": 0, "disagree": 1}}, "HSE06-D3(BJ) against r²SCAN+rVV10": {"on_each_member's_sign": {"agree": 2, "disagree": 0}, "on_each_pair's_order": {"agree": 1, "disagree": 0}, "mean_difference": -0.045, "mean_absolute_difference_as_percent_of_the_mean_size": 64.3, "mean_absolute_difference_in_changes_between_members_as_percent_of_their_mean_size": 7.1}, "rev-vdW-DF2 against r²SCAN+rVV10": {"on_each_member's_sign": {"agree": 1, "disagree": 1}, "on_each_pair's_order": {"agree": 0, "disagree": 0, "too_close_to_tell": 1}, "mean_difference": 0.165, "mean_absolute_difference_as_percent_of_the_mean_size": 235.7, "mean_absolute_difference_in_changes_between_members_as_percent_of_their_mean_size": 78.6}, "ωB97M-V against r²SCAN+rVV10": {"on_each_member's_sign": {"agree": 2, "disagree": 0}, "on_each_pair's_order": {"agree": 1, "disagree": 0}, "mean_difference": -0.045, "mean_absolute_difference_as_percent_of_the_mean_size": 64.3, "mean_absolute_difference_in_changes_between_members_as_percent_of_their_mean_size": 21.4}, "RPBE against r²SCAN+rVV10": {"on_each_member's_sign": {"agree": 1, "disagree": 1}, "on_each_pair's_order": {"agree": 0, "disagree": 1}, "mean_difference": 1.08, "mean_absolute_difference_as_percent_of_the_mean_size": 1542.9, "mean_absolute_difference_in_changes_between_members_as_percent_of_their_mean_size": 228.6}}}, {"quantity": "the energy for the atom to leave with its ligands, in eV", "methods_and_checks": ["A model of a step in thermal atomic layer etching. Materials and reagents are varied systematically, so this pair needn't be a known or workable etch. Each value is the energy of its equation's right side less the left, so a large positive one is a very unfavourable step. What isn't in square brackets is a gas. Each gas is the one written molecule, though some would condense or form dimers, as those of Al and Ga do strongly. Plane-wave PAW DFT, with no zero-point terms. Learned potentials proposed the structures, r²SCAN+rVV10 converged them, and any other method is a single point on those. RPBE has no dispersion term, so can put a state that dispersion binds, as it does a large adsorbed molecule, far too high. This sort missed our check against the temperatures at which chlorosilanes and TiCl₄ begin to etch fluoride powders, which tests only an order. Over 17 cases, the energy of an atom's whole removal from one flat face in r²SCAN+rVV10 put 28 of 38 like pairs (74%) in the measured order, where the mark was 75% and chance gives 50%. Those cases rest on seven slabs, and no other ligand or sort of surface was tested. With two or more ligands on the atom, one search alone can miss a far lower form. "], "members": [{"member": "1", "note": "[Cd with 1 acac] → [vacancy] + CdF(acac).", "r²SCAN+rVV10": 4.45, "HSE06-D3(BJ)": 3.92, "rev-vdW-DF2": 3.37, "RPBE": 1.08, "ωB97M-V": 4.35}, {"member": "2", "note": "[Cd with 2 acac] → [vacancy] + Cd(acac)₂.", "r²SCAN+rVV10": 3.9, "HSE06-D3(BJ)": 3.4, "rev-vdW-DF2": 2.85, "RPBE": -0.12, "ωB97M-V": 3.81}], "agreement": {"margin": 0.03, "all methods but RPBE": {"on_each_member's_sign": {"agree": 2, "disagree": 0}, "on_each_pair's_order": {"agree": 1, "disagree": 0}}, "all methods": {"on_each_member's_sign": {"agree": 1, "disagree": 1}, "on_each_pair's_order": {"agree": 1, "disagree": 0}}, "HSE06-D3(BJ) against r²SCAN+rVV10": {"on_each_member's_sign": {"agree": 2, "disagree": 0}, "on_each_pair's_order": {"agree": 1, "disagree": 0}, "mean_difference": -0.515, "mean_absolute_difference_as_percent_of_the_mean_size": 12.3, "mean_absolute_difference_in_changes_between_members_as_percent_of_their_mean_size": 5.5}, "rev-vdW-DF2 against r²SCAN+rVV10": {"on_each_member's_sign": {"agree": 2, "disagree": 0}, "on_each_pair's_order": {"agree": 1, "disagree": 0}, "mean_difference": -1.06, "mean_absolute_difference_as_percent_of_the_mean_size": 25.5, "mean_absolute_difference_in_changes_between_members_as_percent_of_their_mean_size": 5.5}, "ωB97M-V against r²SCAN+rVV10": {"on_each_member's_sign": {"agree": 2, "disagree": 0}, "on_each_pair's_order": {"agree": 1, "disagree": 0}, "mean_difference": -0.095, "mean_absolute_difference_as_percent_of_the_mean_size": 2.3, "mean_absolute_difference_in_changes_between_members_as_percent_of_their_mean_size": 1.8}, "RPBE against r²SCAN+rVV10": {"on_each_member's_sign": {"agree": 1, "disagree": 1}, "on_each_pair's_order": {"agree": 1, "disagree": 0}, "mean_difference": -3.69, "mean_absolute_difference_as_percent_of_the_mean_size": 88.5, "mean_absolute_difference_in_changes_between_members_as_percent_of_their_mean_size": 118.2}}}, {"quantity": "the energy of the whole removal from this site, in eV", "methods_and_checks": ["A model of a step in thermal atomic layer etching. Materials and reagents are varied systematically, so this pair needn't be a known or workable etch. Each value is the energy of its equation's right side less the left, so a large positive one is a very unfavourable step. What isn't in square brackets is a gas. Each gas is the one written molecule, though some would condense or form dimers, as those of Al and Ga do strongly. Plane-wave PAW DFT, with no zero-point terms. Learned potentials proposed the structures, r²SCAN+rVV10 converged them, and any other method is a single point on those. RPBE has no dispersion term, so can put a state that dispersion binds, as it does a large adsorbed molecule, far too high. This sort missed our check against the temperatures at which chlorosilanes and TiCl₄ begin to etch fluoride powders, which tests only an order. Over 17 cases, the energy of an atom's whole removal from one flat face in r²SCAN+rVV10 put 28 of 38 like pairs (74%) in the measured order, where the mark was 75% and chance gives 50%. Those cases rest on seven slabs, and no other ligand or sort of surface was tested. With two or more ligands on the atom, one search alone can miss a far lower form. "], "members": [{"member": "1", "note": "[surface] + Hacac → [vacancy] + CdF(acac) + HF.", "r²SCAN+rVV10": 4.41, "HSE06-D3(BJ)": 3.83, "rev-vdW-DF2": 3.55, "RPBE": 2.28, "ωB97M-V": 4.28}, {"member": "2", "note": "[surface] + 2 Hacac → [vacancy] + Cd(acac)₂ + 2 HF.", "r²SCAN+rVV10": 3.96, "HSE06-D3(BJ)": 3.37, "rev-vdW-DF2": 3.24, "RPBE": 2.09, "ωB97M-V": 3.77}], "agreement": {"margin": 0.03, "all methods but RPBE": {"on_each_member's_sign": {"agree": 2, "disagree": 0}, "on_each_pair's_order": {"agree": 1, "disagree": 0}}, "all methods": {"on_each_member's_sign": {"agree": 2, "disagree": 0}, "on_each_pair's_order": {"agree": 1, "disagree": 0}}, "HSE06-D3(BJ) against r²SCAN+rVV10": {"on_each_member's_sign": {"agree": 2, "disagree": 0}, "on_each_pair's_order": {"agree": 1, "disagree": 0}, "mean_difference": -0.585, "mean_absolute_difference_as_percent_of_the_mean_size": 14.0, "mean_absolute_difference_in_changes_between_members_as_percent_of_their_mean_size": 2.2}, "rev-vdW-DF2 against r²SCAN+rVV10": {"on_each_member's_sign": {"agree": 2, "disagree": 0}, "on_each_pair's_order": {"agree": 1, "disagree": 0}, "mean_difference": -0.79, "mean_absolute_difference_as_percent_of_the_mean_size": 18.9, "mean_absolute_difference_in_changes_between_members_as_percent_of_their_mean_size": 31.1}, "ωB97M-V against r²SCAN+rVV10": {"on_each_member's_sign": {"agree": 2, "disagree": 0}, "on_each_pair's_order": {"agree": 1, "disagree": 0}, "mean_difference": -0.16, "mean_absolute_difference_as_percent_of_the_mean_size": 3.8, "mean_absolute_difference_in_changes_between_members_as_percent_of_their_mean_size": 13.3}, "RPBE against r²SCAN+rVV10": {"on_each_member's_sign": {"agree": 2, "disagree": 0}, "on_each_pair's_order": {"agree": 1, "disagree": 0}, "mean_difference": -2.0, "mean_absolute_difference_as_percent_of_the_mean_size": 47.8, "mean_absolute_difference_in_changes_between_members_as_percent_of_their_mean_size": 57.8}}}, {"quantity": "the energy of the whole removal from the bulk crystal, in eV", "methods_and_checks": ["A model of a step in thermal atomic layer etching. Materials and reagents are varied systematically, so this pair needn't be a known or workable etch. Each value is the energy of its equation's right side less the left, so a large positive one is a very unfavourable step. What isn't in square brackets is a gas. Each gas is the one written molecule, though some would condense or form dimers, as those of Al and Ga do strongly. Plane-wave PAW DFT, with no zero-point terms. Learned potentials proposed the structures, r²SCAN+rVV10 converged them, and any other method is a single point on those. RPBE has no dispersion term, so can put a state that dispersion binds, as it does a large adsorbed molecule, far too high. This sort missed our check against the temperatures at which chlorosilanes and TiCl₄ begin to etch fluoride powders, which tests only an order. Over 17 cases, the energy of an atom's whole removal from one flat face in r²SCAN+rVV10 put 28 of 38 like pairs (74%) in the measured order, where the mark was 75% and chance gives 50%. Those cases rest on seven slabs, and no other ligand or sort of surface was tested. With two or more ligands on the atom, one search alone can miss a far lower form. "], "members": [{"member": "1", "note": "[Cd's share of the crystal] + Hacac → CdF(acac) + HF.", "r²SCAN+rVV10": 2.94, "HSE06-D3(BJ)": 2.56, "rev-vdW-DF2": 2.3, "RPBE": 1.37, "ωB97M-V": 2.76}, {"member": "2", "note": "[Cd's share of the crystal] + 2 Hacac → Cd(acac)₂ + 2 HF.", "r²SCAN+rVV10": 2.49, "HSE06-D3(BJ)": 2.11, "rev-vdW-DF2": 1.99, "RPBE": 1.18, "ωB97M-V": 2.26}], "agreement": {"margin": 0.03, "all methods but RPBE": {"on_each_member's_sign": {"agree": 2, "disagree": 0}, "on_each_pair's_order": {"agree": 1, "disagree": 0}}, "all methods": {"on_each_member's_sign": {"agree": 2, "disagree": 0}, "on_each_pair's_order": {"agree": 1, "disagree": 0}}, "HSE06-D3(BJ) against r²SCAN+rVV10": {"on_each_member's_sign": {"agree": 2, "disagree": 0}, "on_each_pair's_order": {"agree": 1, "disagree": 0}, "mean_difference": -0.38, "mean_absolute_difference_as_percent_of_the_mean_size": 14.0, "mean_absolute_difference_in_changes_between_members_as_percent_of_their_mean_size": 0.0}, "rev-vdW-DF2 against r²SCAN+rVV10": {"on_each_member's_sign": {"agree": 2, "disagree": 0}, "on_each_pair's_order": {"agree": 1, "disagree": 0}, "mean_difference": -0.57, "mean_absolute_difference_as_percent_of_the_mean_size": 21.0, "mean_absolute_difference_in_changes_between_members_as_percent_of_their_mean_size": 31.1}, "ωB97M-V against r²SCAN+rVV10": {"on_each_member's_sign": {"agree": 2, "disagree": 0}, "on_each_pair's_order": {"agree": 1, "disagree": 0}, "mean_difference": -0.205, "mean_absolute_difference_as_percent_of_the_mean_size": 7.6, "mean_absolute_difference_in_changes_between_members_as_percent_of_their_mean_size": 11.1}, "RPBE against r²SCAN+rVV10": {"on_each_member's_sign": {"agree": 2, "disagree": 0}, "on_each_pair's_order": {"agree": 1, "disagree": 0}, "mean_difference": -1.44, "mean_absolute_difference_as_percent_of_the_mean_size": 53.0, "mean_absolute_difference_in_changes_between_members_as_percent_of_their_mean_size": 57.8}}}, {"quantity": "the energy to take up the last ligand from another reagent, in eV", "methods_and_checks": ["A model of a step in thermal atomic layer etching. Materials and reagents are varied systematically, so this pair needn't be a known or workable etch. Each value is the energy of its equation's right side less the left, so a large positive one is a very unfavourable step. What isn't in square brackets is a gas. Each gas is the one written molecule, though some would condense or form dimers, as those of Al and Ga do strongly. Plane-wave PAW DFT, with no zero-point terms. Learned potentials proposed the structures, r²SCAN+rVV10 converged them, and any other method is a single point on those. RPBE has no dispersion term, so can put a state that dispersion binds, as it does a large adsorbed molecule, far too high. This sort missed our check against the temperatures at which chlorosilanes and TiCl₄ begin to etch fluoride powders, which tests only an order. Over 17 cases, the energy of an atom's whole removal from one flat face in r²SCAN+rVV10 put 28 of 38 like pairs (74%) in the measured order, where the mark was 75% and chance gives 50%. Those cases rest on seven slabs, and no other ligand or sort of surface was tested. With two or more ligands on the atom, one search alone can miss a far lower form. "], "members": [{"member": "1", "note": "[surface] + Sn(acac)₂ → [Cd with 1 acac] + SnF(acac).", "r²SCAN+rVV10": -0.27, "HSE06-D3(BJ)": -0.32, "rev-vdW-DF2": -0.08, "RPBE": 0.63, "ωB97M-V": -0.22}, {"member": "2", "note": "[Cd with 1 acac] + Sn(acac)₂ → [Cd with 2 acac] + SnF(acac).", "r²SCAN+rVV10": -0.13, "HSE06-D3(BJ)": -0.17, "rev-vdW-DF2": -0.05, "RPBE": 0.45, "ωB97M-V": -0.11}], "agreement": {"margin": 0.03, "all methods but RPBE": {"on_each_member's_sign": {"agree": 2, "disagree": 0}, "on_each_pair's_order": {"agree": 0, "disagree": 0, "too_close_to_tell": 1}}, "all methods": {"on_each_member's_sign": {"agree": 0, "disagree": 2}, "on_each_pair's_order": {"agree": 0, "disagree": 1}}, "HSE06-D3(BJ) against r²SCAN+rVV10": {"on_each_member's_sign": {"agree": 2, "disagree": 0}, "on_each_pair's_order": {"agree": 1, "disagree": 0}, "mean_difference": -0.045, "mean_absolute_difference_as_percent_of_the_mean_size": 22.5, "mean_absolute_difference_in_changes_between_members_as_percent_of_their_mean_size": 7.1}, "rev-vdW-DF2 against r²SCAN+rVV10": {"on_each_member's_sign": {"agree": 2, "disagree": 0}, "on_each_pair's_order": {"agree": 0, "disagree": 0, "too_close_to_tell": 1}, "mean_difference": 0.135, "mean_absolute_difference_as_percent_of_the_mean_size": 67.5, "mean_absolute_difference_in_changes_between_members_as_percent_of_their_mean_size": 78.6}, "ωB97M-V against r²SCAN+rVV10": {"on_each_member's_sign": {"agree": 2, "disagree": 0}, "on_each_pair's_order": {"agree": 1, "disagree": 0}, "mean_difference": 0.035, "mean_absolute_difference_as_percent_of_the_mean_size": 17.5, "mean_absolute_difference_in_changes_between_members_as_percent_of_their_mean_size": 21.4}, "RPBE against r²SCAN+rVV10": {"on_each_member's_sign": {"agree": 0, "disagree": 2}, "on_each_pair's_order": {"agree": 0, "disagree": 1}, "mean_difference": 0.74, "mean_absolute_difference_as_percent_of_the_mean_size": 370.0, "mean_absolute_difference_in_changes_between_members_as_percent_of_their_mean_size": 228.6}}}, {"quantity": "the energy of the whole removal from this site by that reagent, in eV", "methods_and_checks": ["A model of a step in thermal atomic layer etching. Materials and reagents are varied systematically, so this pair needn't be a known or workable etch. Each value is the energy of its equation's right side less the left, so a large positive one is a very unfavourable step. What isn't in square brackets is a gas. Each gas is the one written molecule, though some would condense or form dimers, as those of Al and Ga do strongly. Plane-wave PAW DFT, with no zero-point terms. Learned potentials proposed the structures, r²SCAN+rVV10 converged them, and any other method is a single point on those. RPBE has no dispersion term, so can put a state that dispersion binds, as it does a large adsorbed molecule, far too high. This sort missed our check against the temperatures at which chlorosilanes and TiCl₄ begin to etch fluoride powders, which tests only an order. Over 17 cases, the energy of an atom's whole removal from one flat face in r²SCAN+rVV10 put 28 of 38 like pairs (74%) in the measured order, where the mark was 75% and chance gives 50%. Those cases rest on seven slabs, and no other ligand or sort of surface was tested. With two or more ligands on the atom, one search alone can miss a far lower form. "], "members": [{"member": "1", "note": "[surface] + Sn(acac)₂ → [vacancy] + CdF(acac) + SnF(acac).", "r²SCAN+rVV10": 4.18, "HSE06-D3(BJ)": 3.6, "rev-vdW-DF2": 3.29, "RPBE": 1.72, "ωB97M-V": 4.13}, {"member": "2", "note": "[surface] + 2 Sn(acac)₂ → [vacancy] + Cd(acac)₂ + 2 SnF(acac).", "r²SCAN+rVV10": 3.51, "HSE06-D3(BJ)": 2.92, "rev-vdW-DF2": 2.72, "RPBE": 0.96, "ωB97M-V": 3.48}], "agreement": {"margin": 0.03, "all methods but RPBE": {"on_each_member's_sign": {"agree": 2, "disagree": 0}, "on_each_pair's_order": {"agree": 1, "disagree": 0}}, "all methods": {"on_each_member's_sign": {"agree": 2, "disagree": 0}, "on_each_pair's_order": {"agree": 1, "disagree": 0}}, "HSE06-D3(BJ) against r²SCAN+rVV10": {"on_each_member's_sign": {"agree": 2, "disagree": 0}, "on_each_pair's_order": {"agree": 1, "disagree": 0}, "mean_difference": -0.585, "mean_absolute_difference_as_percent_of_the_mean_size": 15.2, "mean_absolute_difference_in_changes_between_members_as_percent_of_their_mean_size": 1.5}, "rev-vdW-DF2 against r²SCAN+rVV10": {"on_each_member's_sign": {"agree": 2, "disagree": 0}, "on_each_pair's_order": {"agree": 1, "disagree": 0}, "mean_difference": -0.84, "mean_absolute_difference_as_percent_of_the_mean_size": 21.8, "mean_absolute_difference_in_changes_between_members_as_percent_of_their_mean_size": 14.9}, "ωB97M-V against r²SCAN+rVV10": {"on_each_member's_sign": {"agree": 2, "disagree": 0}, "on_each_pair's_order": {"agree": 1, "disagree": 0}, "mean_difference": -0.04, "mean_absolute_difference_as_percent_of_the_mean_size": 1.0, "mean_absolute_difference_in_changes_between_members_as_percent_of_their_mean_size": 3.0}, "RPBE against r²SCAN+rVV10": {"on_each_member's_sign": {"agree": 2, "disagree": 0}, "on_each_pair's_order": {"agree": 1, "disagree": 0}, "mean_difference": -2.5, "mean_absolute_difference_as_percent_of_the_mean_size": 65.1, "mean_absolute_difference_in_changes_between_members_as_percent_of_their_mean_size": 13.4}}}]}